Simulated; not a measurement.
{"material": "amorphous Al₆₇Hf₁₇Mg₁₆ oxide", "family": "amorphous high-κ oxides", "design": {"base": "Al", "second": "Hf", "second_percent": 17, "third": "Mg", "third_percent": 16, "fourth": null, "fourth_percent": 0, "nitrogen": 0}, "nominal_atomic_percent": {"Al": 26.75, "Hf": 6.79, "Mg": 6.39, "O": 60.08}, "method": "One cell of this glass, which learned potentials quenched from the melt and DFT then relaxed. One cell's values scatter about the glass's. Springs kept the hot anions from pairing. So fast a quench leaves more disorder than a real glass has, and the composition may really crystallise or unmix. VASP then calculated the cells in r²SCAN+rVV10 at one k-point, without spin. A cell counts as relaxed if no force is over 0.15 eV/Å. A learned potential proposes how the ions follow a strain or a field, and directions in which it slides are pinned. That can leave one cell's modulus a fifth too high. The moduli are Voigt's averages, an upper bound. Neighbours are counted within 1.32 times the cation's usual distance to its three nearest anions, and their means are over the cations. The mean bond length averages each kind of bond's median. The formation energy is from the elements' crystals and molecules, whose runs had their own cutoff and k-meshes, with no correction. The electrons' responses are plain r²SCAN's. The spectrum is of independent electrons on a finer mesh, with the empty bands raised by HSE06's shift. Tauc's line is fitted where α is 30,000 to 200,000 per cm, and no gap is given where it ends well below the cells' lowest transitions. The index is at 633 nm, from ε∞ in a finite field, with that spectrum's dispersion.", "check_against_measurements": {"summary": "Against measurements on dense films and bulk glasses of oxides and oxynitrides, this method's mean error, and its root-mean-square error in a change, were: density 1% low and 5% (45 cases); Young's modulus 18% low and 21% (29 cases); index 1% high and 3% (34 cases); dielectric constant κ 3% low and 37% (76 cases); Tauc gap 13% low and 23% (31 cases, and 1 with no value). Over amorphous materials of all sorts, they were 1% high and 2% for 50 bond lengths, and 1% high and 13% for 53 coordination numbers. No formation energy or thermal conductivity was compared.", "properties": {"density": {"bar": "met", "least_change_taken_as_resolved": "12%"}, "Young's modulus": {"bar": "missed, with an error in a change of 21% (23% among films), against a bar of 11% and 64% for predicting no change", "least_change_taken_as_resolved": "26%"}, "refractive index": {"bar": "missed, with an error in a change of 4.1% among films, against a bar of 3.5% and 19% for predicting no change", "least_change_taken_as_resolved": "7%"}, "dielectric constant κ": {"bar": "missed, with an error in a change of 37% (45% among films), against a bar of 15% and 90% for predicting no change", "least_change_taken_as_resolved": "57%"}, "Tauc gap": {"bar": "missed, with an error in a change of 23%, against a bar of 9% and 39% for predicting no change", "least_change_taken_as_resolved": "26%"}, "mean bond length": {"bar": "missed, with an error in a change of 2.7% among films, against a bar of 2% and 22% for predicting no change", "least_change_taken_as_resolved": "4%"}, "mean coordination number": {"bar": "missed, with an error in a change of 13% (15% among films), against a bar of 10% and 69% for predicting no change", "least_change_taken_as_resolved": "17%"}}}, "atoms_in_the_cell": {"Al": 26, "Hf": 7, "Mg": 6, "O": 59}, "density_g_per_cm3": 4.587, "youngs_modulus_gpa": 132.685, "mean_coordination": 4.821, "mean_bond_length_angstrom": 1.896, "formation_energy_ev_per_atom": -3.298, "bulk_modulus_gpa": 122.152, "shear_modulus_gpa": 50.299, "failures": [], "structure_from_the_learned_potential": {"cubic_cell_side_angstrom": 10.325, "positions_angstrom": {"Al": [[4.829, 1.602, 1.895], [10.114, 6.7, 2.213], [2.859, 8.262, 5.299], [5.259, 7.347, 6.679], [2.579, 6.448, 2.992], [1.091, 0.268, 6.208], [10.036, 9.361, 3.586], [7.167, 0.362, 9.192], [6.569, 8.629, 0.792], [2.312, 5.774, 6.1], [7.774, 1.3, 2.866], [9.791, 5.162, 10.135], [5.412, 5.728, 4.233], [10.26, 4.239, 6.67], [2.105, 9.295, 8.385], [10.115, 2.233, 1.333], [2.483, 2.923, 6.321], [4.812, 0.486, 7.134], [5.189, 4.383, 7.146], [4.779, 8.8, 9.094], [2.384, 9.257, 1.673], [3.108, 0.96, 10.149], [5.271, 3.752, 0.196], [8.28, 2.785, 5.671], [9.833, 6.985, 7.739], [7.178, 2.75, 8.097]], "Hf": [[5.672, 9.256, 3.866], [5.296, 2.385, 4.9], [2.416, 4.095, 9.3], [8.474, 9.685, 6.451], [10.067, 2.0, 8.727], [9.894, 9.256, 10.111], [7.464, 4.398, 2.114]], "Mg": [[4.774, 6.504, 1.183], [6.856, 6.035, 9.17], [1.913, 7.242, 10.162], [0.79, 3.954, 3.731], [2.212, 1.22, 3.384], [7.951, 7.193, 4.706]], "O": [[1.352, 9.693, 3.009], [6.346, 1.068, 7.806], [6.717, 3.29, 6.453], [9.132, 0.304, 2.891], [8.235, 8.911, 0.729], [5.935, 5.978, 7.454], [8.527, 2.678, 1.998], [1.941, 2.201, 9.703], [10.04, 0.882, 0.193], [7.47, 9.274, 4.828], [5.904, 8.034, 2.27], [1.018, 2.481, 2.503], [3.747, 8.968, 4.022], [3.579, 7.007, 6.366], [5.874, 9.945, 10.115], [3.303, 4.55, 7.49], [3.693, 0.122, 8.604], [1.857, 9.705, 10.285], [9.442, 7.672, 3.483], [8.917, 3.614, 7.708], [3.485, 0.341, 1.565], [4.02, 2.12, 3.43], [0.796, 0.372, 7.958], [6.178, 0.522, 2.55], [2.933, 7.56, 1.584], [5.892, 3.13, 1.861], [0.35, 7.797, 0.975], [8.919, 1.373, 6.58], [4.116, 2.232, 6.663], [0.624, 5.857, 6.898], [4.205, 5.789, 2.998], [4.875, 4.451, 5.315], [7.289, 2.253, 4.282], [1.1, 5.577, 2.598], [1.968, 6.928, 4.604], [1.149, 5.529, 9.726], [5.848, 7.303, 4.999], [5.89, 3.775, 8.793], [1.789, 1.577, 5.345], [3.836, 4.841, 0.131], [0.562, 8.151, 8.571], [2.339, 9.37, 6.527], [10.193, 9.664, 5.366], [9.057, 5.516, 1.405], [8.869, 6.148, 8.996], [6.429, 5.184, 0.606], [1.993, 4.255, 5.257], [5.262, 0.421, 5.382], [4.45, 2.133, 0.184], [1.106, 3.176, 7.52], [7.108, 5.447, 3.746], [5.406, 8.937, 7.408], [8.449, 9.647, 8.536], [3.238, 7.967, 8.95], [8.706, 7.617, 6.556], [9.57, 3.849, 5.095], [10.07, 3.434, 10.251], [5.736, 7.507, 9.971], [8.004, 1.899, 9.415]]}}, "structure_relaxed_by_dft": {"cubic_cell_side_angstrom": 10.326, "positions_angstrom": {"Al": [[4.816, 1.607, 1.892], [10.109, 6.7, 2.212], [2.853, 8.264, 5.3], [5.259, 7.344, 6.686], [2.582, 6.44, 2.986], [1.083, 0.265, 6.212], [10.03, 9.362, 3.592], [7.176, 0.361, 9.212], [6.578, 8.622, 0.795], [2.308, 5.776, 6.092], [7.768, 1.308, 2.859], [9.802, 5.16, 10.137], [5.414, 5.734, 4.234], [10.256, 4.243, 6.67], [2.108, 9.292, 8.384], [10.115, 2.237, 1.33], [2.486, 2.93, 6.321], [4.822, 0.497, 7.137], [5.189, 4.37, 7.148], [4.785, 8.805, 9.098], [2.384, 9.26, 1.672], [3.104, 0.956, 10.142], [5.27, 3.756, 0.201], [8.278, 2.787, 5.673], [9.84, 6.98, 7.742], [7.179, 2.745, 8.103]], "Hf": [[5.674, 9.261, 3.865], [5.3, 2.393, 4.888], [2.422, 4.088, 9.304], [8.468, 9.682, 6.459], [10.071, 2.0, 8.719], [9.905, 9.263, 10.109], [7.464, 4.399, 2.117]], "Mg": [[4.776, 6.501, 1.177], [6.859, 6.033, 9.165], [1.917, 7.24, 10.157], [0.785, 3.955, 3.729], [2.199, 1.223, 3.393], [7.956, 7.193, 4.715]], "O": [[1.343, 9.698, 3.003], [6.348, 1.068, 7.828], [6.71, 3.276, 6.456], [9.118, 0.305, 2.908], [8.241, 8.925, 0.728], [5.936, 5.97, 7.453], [8.523, 2.679, 1.984], [1.939, 2.192, 9.678], [10.048, 0.886, 0.195], [7.466, 9.267, 4.833], [5.906, 8.03, 2.272], [1.011, 2.483, 2.511], [3.749, 8.984, 4.035], [3.575, 7.006, 6.369], [5.874, 9.94, 10.123], [3.306, 4.539, 7.492], [3.697, 0.124, 8.598], [1.854, 9.704, 10.28], [9.441, 7.672, 3.485], [8.908, 3.614, 7.699], [3.485, 0.339, 1.55], [4.007, 2.109, 3.43], [0.784, 0.359, 7.961], [6.172, 0.532, 2.548], [2.932, 7.561, 1.586], [5.883, 3.134, 1.867], [0.351, 7.785, 0.966], [8.924, 1.372, 6.581], [4.122, 2.24, 6.661], [0.626, 5.858, 6.893], [4.21, 5.789, 2.994], [4.88, 4.451, 5.314], [7.292, 2.266, 4.274], [1.1, 5.576, 2.594], [1.971, 6.929, 4.595], [1.154, 5.528, 9.712], [5.839, 7.31, 5.003], [5.883, 3.769, 8.797], [1.786, 1.578, 5.355], [3.836, 4.85, 0.134], [0.566, 8.148, 8.57], [2.33, 9.365, 6.531], [10.189, 9.661, 5.369], [9.061, 5.507, 1.406], [8.875, 6.142, 8.998], [6.436, 5.183, 0.604], [2.0, 4.256, 5.248], [5.277, 0.43, 5.388], [4.434, 2.146, 0.185], [1.101, 3.18, 7.514], [7.108, 5.45, 3.748], [5.416, 8.936, 7.412], [8.455, 9.65, 8.543], [3.244, 7.974, 8.961], [8.712, 7.621, 6.564], [9.568, 3.856, 5.094], [10.084, 3.435, 10.251], [5.743, 7.505, 9.969], [8.016, 1.9, 9.418]]}}, "run_times": ["melt and quench on the learned potential PET-MAD-S 1.6 (with VASP's single points, to correct its pressure), 6 runs (97 to 103 atoms): 5,726 to 7,707 s each on 4 vCPUs (AMD EPYC).", "r²SCAN+rVV10 relaxation in VASP, 6 runs (97 to 103 atoms): 172 to 342 s each on 16 vCPUs (AMD EPYC, Intel Xeon).", "r²SCAN response to a field in VASP, 4 runs (97 to 103 atoms): 506 to 971 s each on 16 vCPUs (AMD EPYC, Intel Xeon).", "r²SCAN+rVV10 force constants in VASP, 4 runs (97 to 103 atoms): 451 to 520 s each on 16 vCPUs (AMD EPYC, Intel Xeon).", "r²SCAN+rVV10 elastic constants in VASP, 6 runs (97 to 103 atoms): 488 to 909 s each on 16 vCPUs (AMD EPYC, Intel Xeon).", "HSE06 levels in VASP, 4 runs (97 to 103 atoms): 100 to 177 s each on 16 vCPUs (AMD EPYC, Intel Xeon).", "r²SCAN optical spectrum in VASP, 4 runs (97 to 103 atoms): 324 to 539 s each on 16 vCPUs (AMD EPYC, Intel Xeon)."]}